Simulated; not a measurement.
{"formula": "Ca3PI3", "space_group": "I4_132", "property": "orbital make-up of the electronic states", "method": {"name": "r²SCAN+rVV10, with Löwdin's projections of the states", "program": "our DFT code", "known_error": "In our tests on 61 crystals, our DFT code and VASP agreed within 0.05 eV on a centre and 1 point on a share nine times in ten, but another choice of orbitals often changes a share by 10 to 60% of itself, and typically moves a centre by 0.1 eV, or by 0.3 for an early metal's d and 0.7 for a metal's p."}, "notes": ["Our DFT code projects the states on free atoms' orbitals, made orthogonal by Löwdin's method, and our own script averages over energy, so counts and shares are approximate.", "A shell's centre is the mean energy of the middle 80% of its filled states, over all its element's atoms, and its marks are the means around their 10% and 90% points. Its count includes its share of the bonds, so a formally empty shell has one too.", "Energies are from the valence-band top, and states are counted down to −17 eV. A shell may have gaps between its marks, so its centre is a mean and needn't be a level. Weight in a distant band can pull a mark far out, and the centre too.", "The shares of the highest filled and the lowest empty state are means over any states that are degenerate with them. Those within 0.3 eV can differ, since a flatter band nearby can outweigh that state.", "The rest of the states lies in shells that aren't named, such as most elements' outer s, or in no orbital, as between the atoms. Most metals' empty p shells aren't projected on, so their neighbours' counts and shares take in part of that weight.", "The empty d shell of Ca is projected on for the shares, and not for the counts.", "The d shell of Ca is wide enough to take in part of the neighbours' states, so its weight in the filled states can be too high.", "These states are calculated without spin–orbit coupling, which would split I 5p.", "The remaining notes are on the crystal's structure and ground state.", "The gap in r²SCAN+rVV10 is typically 20 to 30% too narrow, by our tests."], "values": {"filled_shells": {"P 3p": {"electrons_per_atom": 5.0, "centre_eV": -0.4, "lower_mark_eV": -1.3, "upper_mark_eV": -0.1}, "I 5p": {"electrons_per_atom": 5.7, "centre_eV": -2.5, "lower_mark_eV": -3.5, "upper_mark_eV": -1.6}}, "shares_within_0.3_eV_of_the_valence_band_top_percent": {"P 3p": 70, "Ca 3d": 20, "I 5p": 7, "the rest": 3}, "shares_within_0.3_eV_of_the_conduction_band_bottom_percent": {"Ca 3d": 89, "I 5p": 2, "the rest": 9}, "shares_of_the_highest_filled_state_percent": {"P 3p": 66, "Ca 3d": 21, "I 5p": 12, "the rest": 2}, "shares_of_the_lowest_empty_state_percent": {"Ca 3d": 90, "I 5p": 1, "the rest": 9}}, "structure": {"cell": {"a": 12.262}, "sites": [["Ca", "24g", 0.125, 0.1083, 0.3583], ["P", "8a", 0.125, 0.125, 0.125], ["I", "24h", 0.125, 0.3803, 0.8697]], "relaxed_in": "r²SCAN+rVV10", "starting_structure": "a measured one from the Crystallography Open Database"}, "ground_state": {"method": "r²SCAN+rVV10", "program": "our DFT code", "energy_above_hull_meV_per_atom": 0, "magnetic_order": "none"}, "run_times": {"this_property": ["Our DFT code, r²SCAN+rVV10 single point with density of states, 2 runs (28 atoms, 3×3×3 k-mesh, 7×7×7 k-mesh for the density of states): 94 s to 1.8 min each on 16 vCPUs (AMD EPYC).", "Of these, the runs added for the analysis of the shells (methods run: r²SCAN+rVV10) used 29 vCPU-minutes.", "Of these, the runs added for the analysis of the band edges (methods run: r²SCAN+rVV10) used 25 vCPU-minutes.", "A calculation may also rest on runs that weren't added for it."]}}